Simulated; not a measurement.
{"property": "migration barrier of a dopant or an impurity", "host": "SnO", "host_structure": "tetragonal", "guest": "Co", "defect": "interstitial Co", "charge": 1, "unpaired_electrons": 2, "choice_of_charge": "A rough first look in r²SCAN tried the charges +3, +2, +1 and 0, and set aside +3 and +2, for which it had no lowest form that held its carriers. This one was taken as the lowest of the rest over part of the gap. It needn't be the stable one at a given Fermi level.", "definition": "The highest point of the lowest path that was found on which the guest can travel without end in at least one direction, counted from the defect's lowest form (a form is a relaxed local minimum), at a fixed charge and spin. As for diffusion in equilibrium, the path needn't pass through that form, though a guest that starts there has to get out of it first. The guest may take a host atom's site while that atom stays beside it (within 3.3 Å for the lowest form, unless the path has a lower one, and about 4.7 Å on the way, or 0.3 Å more in the larger cell). It leaves out the energy to form the defect, and any trapping at others.", "method": "Plane-wave PAW DFT in our DFT code, on the host's r²SCAN lattice, with the supercell fixed and all atoms free. Forms were relaxed from many starts and joined by climbing-image elastic bands, in r²SCAN at 420 eV, in 64 sites with one mean-value k-point. The search then went on from its low forms and hops in 216 sites with one mean-value k-point. In all it took 239 relaxations and 207 bands in r²SCAN. r²SCAN's barrier is from single points on the deciding structures, at 520 eV with 2×2×2 k-points. HSE06's adds to each of those the change from r²SCAN to HSE06 in the 64-site cell, where both relaxed the forms and the bands. HSE06 had no search of its own. The number of unpaired electrons was held, and a path on which it changes could be lower. A charged cell has a uniform background, and no correction, which would nearly cancel in a barrier. There is no zero-point, thermal, spin–orbit or added dispersion term.", "known_errors": "Against measured barriers of interstitials, r²SCAN missed 13 in covalent semiconductors, mostly silicon, by 0.11 eV on average (at worst 0.75 too low); 5 of H, Li and He in TiO₂, SnO₂ and In₂O₃ by 0.42 eV on average (at worst 1.15 too low); and 10 loosely measured ones, most in nitrides, by 0.43 eV on average (at worst 1.15 too low). HSE06 did about as well. None was of a halogen or in HfO₂, ZrO₂ or Al₂O₃, and a measured barrier can include trapping or be along a harder direction. The search can miss a lower form or path. A second one, with other random starts and twice the effort, moved 3 of 97 barriers by over 0.1 eV. VASP, on the same structures, came within 0.02 eV of 18 r²SCAN barriers of closed-shell defects in hosts with a gap, on average, and 0.11 at worst.", "migration_barrier_eV": {"r2SCAN": 0.58, "HSE06": 0.5}, "r2SCAN_barrier_is_for_travel": "within the (0 0 1) plane", "directions": {"about": "These are r²SCAN's as relaxed, and those by extent count from form A. Directions and planes are in the conventional cell, and stand for their equivalents, which together may span more dimensions than one path does. All but the lowest had a lighter search, and so are upper bounds.", "r2SCAN_barriers_by_extent_of_travel_eV": {"within the (0 0 1) plane": 0.58}}, "path": {"about": "Structures and energies here are r²SCAN's as relaxed, before the final single points, and energies count from form A. A letter stands for all of a form's copies by symmetry, and a hop may be taken either way. Up to five of the lowest forms are listed, with those on the path. Other atoms than those named may lie well off their sites.", "forms": {"A": {"r2SCAN_energy_eV": 0.0, "is": "Co between the sites. Nearest to the guest are 1 O at 2.03 Å and 4 Sn at 2.50 to 2.53 Å."}, "B": {"r2SCAN_energy_eV": 0.12, "is": "Co between the sites. Nearest to the guest are 1 O at 2.17 Å and 4 Sn at 2.49 to 2.53 Å."}, "C": {"r2SCAN_energy_eV": 0.53, "is": "Co between the sites. Nearest to the guest are 2 O at 2.06 to 2.16 Å and 2 Sn at 2.47 to 2.51 Å."}, "D": {"r2SCAN_energy_eV": 0.58, "is": "Co between the sites. Nearest to the guest are 1 O at 2.03 Å and 2 Sn at 2.43 to 2.53 Å."}, "E": {"r2SCAN_energy_eV": 0.71, "is": "Co between the sites. Nearest to the guest are 1 Sn at 2.39 Å, 4 Sn at 2.75 Å and 1 O at 2.99 Å."}}, "hops": [{"hop": 1, "between": ["C", "A"], "largest_moves": "Co by 1.8 Å", "r2SCAN_energies_along_it_eV": [0.53, 0.54, 0.56, 0.58, 0.58, 0.15, 0.0], "is_the_highest": true, "its_moments_or_occupations_change_on_the_way": true}, {"hop": 2, "between": ["C", "C"], "largest_moves": "Co by 0.5 Å", "r2SCAN_energies_along_it_eV": [0.53, 0.54, 0.56, 0.54, 0.53]}], "a_sequence_of_hops_that_repeats": [1, 2, 1], "at_the_highest_saddle": "Nearest to the guest are 1 O at 2.03 Å and 2 Sn at 2.45 to 2.51 Å."}, "other_spins_with_energies_over_this_lowest_form": [{"unpaired_electrons": 0, "is_a_closed_shell": true, "lowest_form_eV": {"r2SCAN_in_the_smaller_cell": 0.63}, "top_of_its_path_eV": {"r2SCAN_in_the_smaller_cell": 1.42}}], "r2SCAN_as_relaxed_by_sites_in_the_supercell_eV": {"64": 0.51, "216": 0.58, "64, for the larger cell's form and saddle": 0.51}, "structures": {"about": "The cells are the host's r²SCAN ones. The atoms are those within 4.5 Å of the guest, in Å from it, as r²SCAN relaxed them. The saddle needn't lie beside the lowest form.", "space_group": "P4/nmm (129)", "conventional_cell_ang": [[3.808, 0.0, 0.0], [0.0, 3.808, 0.0], [0.0, 0.0, 4.94]], "supercell_ang": [[-11.423, 11.423, 0.0], [-11.423, -11.423, 0.0], [11.423, 0.0, 14.819]], "lowest_form": ["Co 0.00 0.00 0.00", "O 0.00 0.00 2.03", "Sn -0.01 2.25 1.09", "Sn -0.01 -2.25 1.10", "Sn -1.70 0.00 -1.87", "Sn 1.69 0.00 -1.88", "O 0.00 0.00 -3.30", "O 1.80 2.04 2.25", "O 1.81 -2.04 2.25", "O -1.82 2.03 2.25", "O -1.82 -2.03 2.25", "Sn 1.79 0.00 3.30", "Sn -1.80 0.00 3.30", "O -1.81 -1.95 -2.86", "O 1.80 -1.95 -2.86", "O -1.81 1.96 -2.86", "O 1.80 1.96 -2.86", "O 3.62 0.00 2.16", "O -3.63 0.00 2.16", "Sn 3.69 1.91 1.01", "Sn 3.69 -1.91 1.01", "Sn -3.71 1.91 1.01", "Sn -3.71 -1.91 1.01"], "highest_saddle": ["Co 0.00 0.00 0.00", "O -0.22 1.03 1.74", "Sn -0.05 -0.81 -2.31", "Sn 2.16 1.18 0.52", "Sn -2.20 1.14 0.65", "O 1.84 -0.74 1.68", "O -2.04 -0.87 1.75", "Sn -0.08 -0.81 2.91", "O -0.04 -2.69 1.74", "Sn 1.83 -2.70 0.55", "Sn -1.97 -2.73 0.58", "O -0.07 1.07 -3.40", "Sn -0.07 2.93 -2.15", "O 1.88 2.90 1.73", "O 1.85 -0.81 -3.32", "O -1.95 -0.84 -3.30", "O -2.05 3.00 1.73", "Sn -0.07 2.93 2.84", "O -0.03 -2.71 -3.26", "O 3.87 1.09 1.68", "Sn 3.76 -0.82 -2.13", "O -3.94 1.08 1.83", "Sn -3.86 -0.85 -2.11"]}, "warnings_in_any_run_including_those_set_aside": {"cutoff_below_recommended": "The cutoff of 420 eV is below the recommended 500 eV.", "changed_orbitals": "An atom's p, d or f electrons moved to other orbitals or atoms between two SCF runs.", "changed_spin": "The magnetic moment of an atom or the cell changed by 0.9 Bohr magnetons between two SCF runs.", "neb_electronic_states": "The barrier may be based on energies from two different electronic states.", "neb_end_point": "The first end point is at least 0.310 eV higher than another geometry on the same side of the energy maximum, so the barrier from this end point is underestimated.", "barrier_in_doubt": "The path is highest at an end point, so it has no barrier, to the accuracy of force_tolerance."}, "run_times": ["a first look at one charge, with several r²SCAN relaxations side by side, in our DFT code (65 atoms): 491 s on 16 vCPUs (AMD EPYC).", "a stretch of the search, which is many r²SCAN relaxations and elastic bands, in our DFT code, 10 runs (65 atoms): 2,656 to 7,283 s each on 16 vCPUs (AMD EPYC, Intel Xeon).", "r²SCAN single point, in our DFT code, 6 runs (65 atoms): 12 to 52 s each on 16 vCPUs (AMD EPYC, Intel Xeon).", "a stretch of the search, which is many r²SCAN relaxations and elastic bands, in our DFT code, 5 runs (217 atoms): 4,333 to 9,457 s each on 32 vCPUs (AMD EPYC).", "r²SCAN single point, at the higher cutoff and on the finer mesh, in our DFT code, 4 runs (217 atoms): 606 to 1,250 s each on 16 vCPUs (AMD EPYC).", "r²SCAN single point, at the higher cutoff and on the finer mesh, in our DFT code, 4 runs (217 atoms): 518 to 975 s each on 32 vCPUs (AMD EPYC).", "relaxations in r²SCAN and then in HSE06, in our DFT code, 2 runs (65 atoms): 242 to 258 s each on 16 vCPUs (AMD EPYC).", "elastic bands in r²SCAN and then in HSE06, with their ends' relaxations, in our DFT code, 2 runs (65 atoms): 1,259 to 3,031 s each on 16 vCPUs (AMD EPYC).", "HSE06 single point, in our DFT code (65 atoms): 155 s on 16 vCPUs (AMD EPYC)."]}